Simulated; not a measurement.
{"formula": "SmRu2", "space_group": "P6_3/mmc", "property": "a calculation that gave no result", "of": {"calculation": "a search for hops in a learned potential", "settings": {"ion": "Ru", "by": "interstitial"}}, "method": {"name": "a search for hops in a learned potential, for the crystal as relaxed in r²SCAN", "program": "UPET 0.3.1, and our DFT code"}, "notes": ["The remaining notes are on the crystal's structure and ground state.", "Sm is calculated as trivalent, with its 4f electrons held in the core, so their moment and levels are left out. Its PAW file is pslibrary's, regenerated with an added f projector that was set by agreement with VASP."], "caution": "The crystal's structure or ground state is in some doubt; see the notes after the results.", "structure": {"cell": {"a": 5.261, "c": 9.059}, "sites": [["Sm", "4f", "1/3", "2/3", 0.0668], ["Ru", "2a", 0, 0, 0], ["Ru", "6h", 0.8306, 0.6612, 0.25]], "relaxed_in": "r²SCAN", "starting_structure": "a calculated one from the Materials Project"}, "ground_state": {"method": "r²SCAN", "program": "our DFT code", "energy_above_hull_meV_per_atom": 0, "magnetic_order_without_4f_moments": "antiferromagnetic", "kind_of_order_is_decided_in_this_method": false}, "notes_on_the_results": {"notes": ["No barrier is given for interstitial Ru, since the search in the learned potential failed to reach the saddle of a hop that may decide the barrier. So DFT had no sound path to calculate. The search ran in the learned potential PET-OMat, in a supercell of 96 atoms that repeats every 10.5 Å, with the crystal's lattice held. The interstitial and its saddles were then relaxed again in a cell of 288 atoms (18.2 Å), whose energies are given. The interstitial can rest in several forms. Form A is at (0.14, 0.27, 0.14), with 3 Ru at 2.32 to 2.36 Å and 1 Sm at 2.60 Å. Form B, which is 0.02 eV lower, is a pair of Ru atoms 2.30 Å apart that share one Ru2 site. Form C, which is 0.22 eV higher, is at (0.56, 0.13, 0.04), with 2 Sm at 2.41 to 2.57 Å and 5 Ru at 2.46 to 2.84 Å (1 atom of Sm has moved 1.0 Å). Form D, which is 0.26 eV higher, is at (0.28, 0.57, 0.20), with 2 Sm at 2.39 to 2.56 Å and 5 Ru at 2.49 to 2.90 Å (1 atom of Sm has moved 1.1 Å). Energies are counted from the interstitial's lowest form. The interstitial's lowest hops are one from form B to form A, of 0.83 Å, with its saddle at 0.05 eV; one from form A to form A, of 2.14 Å along a, at 0.21 eV; one from form B to form B, in which 2 atoms move together, by 1.01 and 1.01 Å, at 0.22 eV; one from form A to form A, in which 2 atoms move together, by 1.78 and 1.78 Å, at 0.22 eV; one from form B to form B, in which 2 atoms move together, by 1.58 and 0.78 Å, at 0.22 eV. Of 40 candidate hops, 24 were followed to a saddle. The search dropped 5 of the 40 beforehand, for lying over about 5 eV halfway or for sliding to another resting place. As the potential relaxes them, without DFT, the hops that it followed to a saddle cross the crystal along c at 0.22 eV, which is at best an upper limit. That figure doesn't count as a value. Halfway along, and roughly relaxed by the potential in the smaller cell, 2 hops whose saddles weren't reached lie at 0.25 eV and 0.26 eV. The search broke down there, so that is no result. Every barrier, place, length and energy here, but the perfect crystal's, comes from structures that the learned potential relaxed and DFT didn't. Fixed settings of the search for hops, unless a run says otherwise: BFGS relaxes the defect's forms to 0.015 eV/Å or for 150 steps, whichever comes first. Each hop is first relaxed halfway along, in up to 5 of the roomiest ways past the atoms in between. Only hops that may bear on a barrier, and a few more, get a band, by one of those ways. Another way gets one only if its middle lies below that band's top, so a lower way can be missed. A band starts with 5 to 9 images between its ends, and has springs of 1 eV/Å² and the improved tangent. FIRE moves it to 0.3 eV/Å or for 25 steps, and then, with its top image climbing and looser limits for the others, to 0.04 eV/Å or for 80 steps. A band that passes a resting place is split there. A top image that hasn't settled is then moved on its own, by BFGS. A hop is given up if its ends relax to other places, if over 0.12 eV/Å is left on its top image, or if an atom jumps over 2.2 Å between images. In a larger cell BFGS relaxes each form and saddle to 0.01 eV/Å or for 110 steps, with a saddle kept from moving along its unstable mode, or along its band if none is found. It counts as lost there if its fastest atom's distance to one of its 4 nearest neighbours changes by over 0.3 Å. Any band still running 120 minutes into the search is stopped, and so is any relaxation at 180 minutes. Fixed settings of the denser bands in PET-OMat: up to 12 hops that still have no saddle, and may decide the easiest path or the barrier that was asked for, get such bands from two starts, and keep the lower. Those have 7 to 35 images between their ends, whatever number the run has set, and springs of 5 eV/Å². FIRE moves them whole for up to 250 steps, and only then do their top images climb, by BFGS. They are given up 220 minutes into the search, and in this potential the search's other two limits on time are 180 minutes longer than usual. Within one search, any second potential only recalculates the energies, with no atom moved, and its figures aren't given here.", "The remaining notes are on the crystal's structure and ground state.", "Learned potentials relaxed some other structures of this formula and put them higher, and DFT didn't calculate them, so one may still be lower.", "The magnetic order is undecided, since the lowest states are too close to rank with confidence. DFT often gives a metal weak moments, outside its 4f shells, that the real one lacks, so this one's may not be real. In the real crystal, ordered 4f spins can induce such weak moments, and set their order.", "The ground state leaves out spin–orbit coupling, which is strong on Ru, and can change or remove the moments, and with them the order and any gap."]}, "run_times": {"this_calculation": ["The learned potential PET-OMat, relaxations and nudged elastic bands for an interstitial's hops, then single points of the smaller cell in MACE-MPA-0 (97 atoms, at least 24 paths, minima and saddles relaxed again with 289 atoms): 26 min on 16 vCPUs (Intel Xeon)."]}}